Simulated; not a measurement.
{"formula": "Pd5Al3", "space_group": "Pbam", "property": "orbital make-up of the electronic states", "method": {"name": "r²SCAN, with Löwdin's projections of the states", "program": "our DFT code", "known_error": "In our tests on 61 crystals, our DFT code and VASP agreed within 0.05 eV on a centre and 1 point on a share nine times in ten, but another choice of orbitals often changes a share by 10 to 60% of itself, and typically moves a centre by 0.1 eV, or by 0.3 for an early metal's d and 0.7 for a metal's p."}, "notes": ["Our DFT code projects the states on free atoms' orbitals, made orthogonal by Löwdin's method, and our own script averages over energy, so counts and shares are approximate.", "A shell's centre is the mean energy of the middle 80% of its filled states, over all its element's atoms, and its marks are the means around their 10% and 90% points. Its count includes its share of the bonds, so a formally empty shell has one too.", "Energies are from the Fermi level, and states are counted down to −12 eV, or −17 for Al 3p. A shell may have gaps between its marks, so its centre is a mean and needn't be a level. Weight in a distant band can pull a mark far out, and the centre too.", "Densities of states are of both spins, and are converged to about 5%, except beside narrow peaks and in dips. Those at the Fermi level are averaged over about 0.1 eV, so beside a steep edge they take in its tail.", "The rest of the states lies in shells that aren't named, such as most elements' outer s, or in no orbital, as between the atoms. Most metals' empty p shells aren't projected on, so their neighbours' counts and shares take in part of that weight."], "caution": "The crystal's structure or ground state is in some doubt; see the notes after the results.", "structure": {"cell": {"a": 5.376, "b": 10.51, "c": 4.045}, "sites": [["Pd", "2a", 0, 0, 0], ["Pd", "4g", 0.096, 0.2673, 0], ["Pd", "4h", 0.187, 0.6061, 0.5], ["Al", "2c", 0, 0.5, 0], ["Al", "4h", 0.1641, 0.8581, 0.5]], "relaxed_in": "r²SCAN", "starting_structure": "a calculated one from the Materials Project"}, "values": {"filled_shells": {"Pd 4d": {"electrons_per_atom": 9.3, "centre_eV": -3.72, "lower_mark_eV": -5.7, "upper_mark_eV": -1.9}, "Al 3p": {"electrons_per_atom": 2.1, "centre_eV": -4.24, "lower_mark_eV": -7.4, "upper_mark_eV": -0.8}}, "states_at_the_fermi_level_per_eV_per_atom": 0.35, "mean_states_per_eV_per_atom_in_ranges_from_the_fermi_level": {"−1.5 to 0 eV": 0.32, "−0.3 to 0 eV": 0.28, "0 to 0.3 eV": 0.39, "0 to 1.5 eV": 0.32}, "shares_at_the_fermi_level_percent": {"Pd 4d": 47, "Al 3p": 39, "the rest": 14}, "states_at_the_fermi_level_per_eV_per_atom_of_its_element": {"Pd 4d": 0.27, "Al 3p": 0.36}}, "ground_state": {"method": "r²SCAN", "program": "our DFT code", "energy_above_hull_meV_per_atom": 0, "magnetic_order": "none"}, "notes_on_the_results": {"notes": ["Within 1.5 eV of the Fermi level the density of states, per eV and atom and averaged over about 0.1 eV, is highest (0.71) at the lower end of that range. Within 1.5 eV of the Fermi level it is lowest (0.22) at −0.35 eV.", "The remaining notes are on the crystal's structure and ground state.", "Learned potentials relaxed some other structures of this formula and put them higher, and DFT didn't calculate them, so one may still be lower."]}, "run_times": {"this_property": ["Our DFT code, r²SCAN single point with density of states (16 atoms, 252 k-points, 1,344-point k-mesh for the density of states): 27 s on 16 vCPUs (AMD EPYC)."]}}